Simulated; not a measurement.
{"formula": "Sr2CoTaO6", "space_group": "Fm-3m", "property": "dielectric response", "method": {"name": "r²SCAN+U (U = 2.3 eV on Co) perturbation theory, at 0 K", "program": "dft", "known_error": "In our tests against measurements, in r²SCAN without a U, electronic permittivities over 5, in transition metals' compounds, were typically 16% too high (12 crystals), and static ones from 20 to 40 were 16% off (20, mostly measured at room temperature)."}, "notes": ["The indices and the reflectance, at normal incidence, hold well below the gap and above the vibrations, and the polarisability is by Clausius and Mossotti's relation.", "Tensors have x along a and y in the plane of a and b, and a Born tensor is that of the atom at its site's listed position, with a row for each direction of the field.", "The listed frequencies are harmonic, at Γ and transverse, with each degenerate set given once. Stability away from Γ wasn't calculated.", "The values leave out spin–orbit coupling.", "The remaining notes are on the crystal's structure and ground state.", "In a compound of low-spin Fe, Co or Ni without moments, the gap in r²SCAN+U can be too wide as well as too narrow."], "caution": "Some of these results are doubtful; see the notes after them.", "structure": {"cell": {"a": 7.773}, "sites": [["Sr", "8c", 0.25, 0.25, 0.25], ["Co", "4a", 0, 0, 0], ["Ta", "4b", 0.5, 0.5, 0.5], ["O", "24e", 0.2464, 0, 0]], "relaxed_in": "r²SCAN+U (U = 2.3 eV on Co)", "starting_structure": "a calculated one from the Open Quantum Materials Database"}, "values": {"static_permittivity": 20.2, "electronic_permittivity": 5.33, "ionic_permittivity": 14.9, "refractive_index": 2.31, "principal_refractive_indices": [2.309, 2.309, 2.309], "birefringence": 0.0, "reflectance_below_the_gap": 0.156, "electronic_polarisability_Å3_per_formula_unit": 16.6, "static_permittivity_tensor": [[20.2, 0, 0], [0, 20.2, 0], [0, 0, 20.2]], "electronic_permittivity_tensor": [[5.33, 0, 0], [0, 5.33, 0], [0, 0, 5.33]], "born_charges_e": [{"site": "Sr", "mean": 2.57}, {"site": "Co", "mean": 3.22}, {"site": "Ta", "mean": 7.56}, {"site": "O", "mean": -2.65, "tensor": [[-4.76, 0, 0], [0, -1.6, 0], [0, 0, -1.6]]}], "infrared_active_frequencies_cm-1": [143, 280, 401, 600], "permittivity_that_each_adds": [5.24, 5.12, 2.07, 2.45], "other_optical_frequencies_cm-1": [31, 143, 307, 438, 690, 866], "highest_polar_longitudinal_frequency_cm-1": 777}, "ground_state": {"method": "r²SCAN+U", "program": "dft", "energy_above_hull_meV_per_atom": 0, "magnetic_order": "none"}, "notes_on_the_results": {"notes": ["Of the 14.9 that the ions add to the mean permittivity, 5.24 comes from the vibration at 143 cm⁻¹ (kinetic energy 66% Sr, 17% Ta and 12% O), 5.12 from that at 280 cm⁻¹ (46% Ta, 37% O and 16% Co) and 2.45 from that at 600 cm⁻¹ (96% O). The polar vibrations' mean frequency, weighted by what each adds and taken over inverse squares, is 209 cm⁻¹.", "The lowest optical vibration's kinetic energy is 100% O, and the highest one's 100% O.", "The lowest vibration at Γ, at 31 cm⁻¹, is too near zero to tell whether the crystal would distort.", "The structure's symmetry forbids piezoelectricity."]}, "run_times": {"this_property": ["r²SCAN+U DFPT Γ-point phonons, permittivity and Born charges with their ground state (10 atoms, 5×5×5 k-mesh, 6×6×6 k-mesh for the field's response in a reduced basis): 3.1 min on 16 vCPUs (AMD EPYC)."]}}